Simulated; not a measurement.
{"formula": "Na2Pb3PuSe6", "space_group": "C2/m", "property": "relaxed structure and formation energy", "method": {"name": "r²SCAN+rVV10", "program": "dft", "known_error": "On compounds of Pa to Cm in our tests, with or without rVV10, it missed over 50 measured formation enthalpies by 0.07 to 0.08 eV per atom and 147 volumes by 2.2% on average."}, "notes": ["A learned potential took the relaxation's first steps, and DFT finished it. No distortion of lower symmetry was looked for, except any that an order of spins or orbitals brings, so the crystal may be unstable against one.", "The hull is built from a list of measured and predicted phases of these elements, in the same method. Most of those were relaxed by a learned potential and then loosely by DFT, which in a few left the potential's cell as it was.", "In our tests the cohesive energies of Th to Cm missed by up to 1 eV per atom.", "Without spin–orbit coupling, which lowers free atoms of Tl, Pb, Bi and Po, the cohesive energy is too high.", "The density takes Pu's mass number as 244.", "A label such as Pb1 counts that element's sites, in the structure's order.", "The formation energy is relative to bcc Na, fcc Pb, distorted δ-Pu (not its usual form, antiferromagnetic in r²SCAN+rVV10, unlike the real metal) and trigonal Se.", "Our list of phases has no other structure of this formula, so none was compared.", "A partly filled 5f shell has several states in r²SCAN, and a calculation can end in one that is up to 0.1 eV per atom above the lowest, with another gap and another ranking of the magnetic orders.", "The moments on plutonium are the spins alone, without the orbital moment, which opposes the spin and is usually as large or larger. The real moments on plutonium, and their order, may be quite different, or they may vanish. With five 5f electrons plutonium's real moment is about 1 μB at most, and with six it is zero, so a larger spin here doesn't mean a larger real moment.", "Plutonium has no stable isotope, so this crystal is radioactive.", "r²SCAN+rVV10 can choose the wrong magnetic order, or give one to a crystal that really has none."], "values": {"formation_energy_eV_per_atom": -1.095, "energy_above_hull_meV_per_atom": 8, "cohesive_energy_eV_per_atom": 3.72, "band_gap_eV": 0.39, "gap_is_direct": false, "least_direct_gap_eV": 0.49, "density_g_per_cm3": 7.04, "volume_Å3_per_atom": 27.23, "magnetic_order": "antiferromagnetic", "kind_of_order_is_decided_in_this_method": true, "net_moment_μB_per_formula_unit": 0.0, "dimensions_of_bonding": 3, "is_polar": false, "nearest_neighbours_Å": {"Pu–Se": 2.83, "Na–Se": 2.98, "Pb–Se": 2.98}, "neighbours": {"Na": "6 Se (2 at 2.98, 2 at 3.00 and 2 at 3.04 Å) [NaSe₆ octahedron, angles 84 to 94°]", "Pb1": "6 Se (4 at 3.03 and 2 at 3.12 Å) [PbSe₆ octahedron, angles 82 to 98°]", "Pb2": "6 Se (2 at 2.98, 2 at 3.04 and 2 at 3.20 Å) [PbSe₆ octahedron, angles 84 to 94°]", "Pu": "6 Se (4 at 2.83 and 2 at 2.89 Å) [PuSe₆ octahedron]", "Se1": "1 Pu at 2.89 Å, 3 Pb (2 at 2.98 and 1 at 3.12 Å) and 2 Na at 3.04 Å", "Se2": "1 Pu at 2.83 Å, 2 Na at 2.98 and 3.00 Å and 3 Pb (1 at 3.03, 1 at 3.04 and 1 at 3.20 Å)"}, "lowest_mixture_of_other_formulas": [{"formula": "PbSe", "space_group": "Fm-3m", "share_of_atoms": 0.5, "formation_energy_eV_per_atom": -0.669, "structure_is_from": "the Materials Project"}, {"formula": "Na2PuSe3", "space_group": "C2/m", "share_of_atoms": 0.5, "formation_energy_eV_per_atom": -1.537, "structure_is_from": "Alexandria"}], "energy_above_that_mixture_meV_per_atom": 8}, "structure": {"cell": {"a": 7.385, "b": 12.647, "c": 7.392, "beta": 108.83}, "sites": [["Na", "4g", 0, 0.167, 0], ["Pb", "2c", 0, 0, 0.5], ["Pb", "4h", 0, 0.3343, 0.5], ["Pu", "2b", 0, 0.5, 0], ["Se", "4i", 0.2637, 0, 0.2442], ["Se", "8j", 0.2366, 0.3429, 0.231]], "relaxed_in": "r²SCAN+rVV10", "before_relaxation": {"source": "a calculated one from the Alexandria database", "space_group": "C2/m", "cell": {"a": 7.461, "b": 12.844, "c": 7.477, "beta": 109.02}, "sites": [["Na", "4g", 0, 0.1673, 0], ["Pb", "2c", 0, 0, 0.5], ["Pb", "4h", 0, 0.3355, 0.5], ["Pu", "2b", 0, 0.5, 0], ["Se", "4i", 0.2673, 0, 0.2452], ["Se", "8j", 0.2341, 0.3447, 0.231]]}}, "notes_on_the_results": {"notes": ["Through its 6 Se, Na shares edges with 3 Na, 6 Pb and 3 Pu, and corners with 6 Pb. Through its 6 Se, each Pb shares edges with 4 Na, 6 Pb and 2 Pu, and corners with 4 Na and 2 Pu. Through its 6 Se, Pu shares edges with 6 Na and 6 Pb, and corners with 6 Pb.", "Its gap is called direct or indirect in the zone of the magnetic cell, which is twice as large as the crystal's primitive cell and folds its bands. r²SCAN puts the filled 5f levels of plutonium too high and the empty ones too low, so the real gap may be much wider than r²SCAN's. The calculation leaves out spin–orbit coupling, which may narrow or close its gap. In our tests on 186 insulators with lead, it took 0.3 eV off the gap in the median, and up to 1.4.", "Its bands and formation energy have no values with spin–orbit coupling, since the further runs for that didn't find the crystal's gap again, even without the coupling. In r²SCAN+rVV10 their gaps are 0.30 eV with it and 0.24 eV without it, on their own k-mesh."]}, "run_times": {"relaxation_and_ground_state": ["The learned potential PET-OMat, first guess at the structure, which DFT may not use (12 atoms): 8 s on 4 vCPUs (AMD EPYC).", "r²SCAN+rVV10 single point (12 atoms, 3×3×3 k-mesh, spin-polarised): 2.2 min on 4 vCPUs (Intel Xeon).", "r²SCAN+rVV10 single point, 13 runs (spin-polarised): from 23 s (12 atoms, 63 k-points, light settings) to 5.7 min (24 atoms, 75 k-points) on 16 vCPUs (Intel Xeon), summing to 27 min.", "r²SCAN+rVV10 relaxation, 4 runs (spin-polarised): from 80 s (12 atoms, 5×5×5 k-mesh, 4 steps) to 3.5 min (12 atoms, 150 k-points, 5 steps) on 16 vCPUs, summing to 10 min.", "r²SCAN+rVV10 relaxation (24 atoms, 30 k-points, spin-polarised, 4 steps): 3.4 min on 32 vCPUs (AMD EPYC).", "r²SCAN+rVV10 single point with band energies, 4 runs (24 atoms, spin-polarised): from 91 s (24 k-points, bands at 13 k-points) to 4.5 min (75 k-points, bands at 92 k-points) on 16 vCPUs, summing to 11 min.", "r²SCAN+rVV10+SOC single point with band energies (24 atoms, 24 k-points, bands at 13 k-points): 19 min on 16 vCPUs (Intel Xeon).", "Together these used 20 vCPU-hours."]}}